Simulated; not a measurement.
{"formula": "Zr2Mn3Ga", "space_group": "R-3m", "property": "relaxed structure and formation energy", "method": {"name": "r²SCAN", "program": "dft", "known_error": "On magnetic metals in our tests, it missed measured formation enthalpies by 0.08 eV per atom and volumes by 2% on average. Its competing phases and elements may have used any of our builds. Put on one zero, their energies agreed within 0.13 meV per atom in nine of ten, but about one magnetic run in fifty ended in another state."}, "notes": ["A learned potential took the relaxation's first steps, and DFT finished it. No distortion of lower symmetry was looked for, except any that an order of spins or orbitals brings, so the crystal may be unstable against one.", "The hull is built from a list of measured and predicted phases of these elements, in the same method. Most of those were relaxed by a learned potential and then loosely by DFT, which in a few left the potential's cell as it was.", "In our tests the cohesive energies of 22 transition metals missed by 0.4 eV per atom on average, and a compound carries its elements' errors in proportion.", "The states at the Fermi level are averaged over about 0.1 eV.", "The formation energy is relative to ω-Zr (lower in r²SCAN than its usual form), antiferromagnetic δ-Mn (lower in r²SCAN than its usual form) and α-Ga.", "r²SCAN can give a metal moments that are too large, or that the real one lacks, and can choose the wrong order.", "r²SCAN's large moments on Mn made several metals' volumes over 5% too large in our tests."], "caution": "Some of these results are doubtful; see the notes after them.", "structure": {"cell": {"a": 5.227, "c": 12.796}, "sites": [["Zr", "6c", 0, 0, 0.3793], ["Mn", "9d", 0.5, 0, 0.5], ["Ga", "3a", 0, 0, 0]], "relaxed_in": "r²SCAN", "before_relaxation": {"source": "a calculated one from the Alexandria database", "space_group": "R-3m", "cell": {"a": 4.938, "c": 12.688}, "sites": [["Zr", "6c", 0, 0, 0.3803], ["Mn", "9d", 0.5, 0, 0.5], ["Ga", "3a", 0, 0, 0]]}}, "values": {"formation_energy_eV_per_atom": -0.304, "energy_above_hull_meV_per_atom": 23, "cohesive_energy_eV_per_atom": 4.29, "band_gap_eV": 0.0, "states_at_fermi_level_per_eV_per_atom": 0.71, "unenhanced_sommerfeld_coefficient_mJ_per_K2_per_mol_of_atoms": 1.67, "density_g_per_cm3": 6.86, "volume_Å3_per_atom": 16.82, "magnetic_order": "antiferromagnetic", "kind_of_order_is_decided_in_this_method": true, "net_moment_μB_per_formula_unit": 0.0, "dimensions_of_bonding": 3, "is_polar": false, "nearest_neighbours_Å": {"Mn–Ga": 2.61, "Zr–Mn": 3.04}, "neighbours": {"Zr": "9 Mn (6 at 3.04 and 3 at 3.11 Å), 3 Ga at 3.07 Å and 4 Zr (1 at 3.09 and 3 at 3.24 Å)", "Mn": "2 Ga at 2.61 Å, 4 Mn at 2.61 Å and 6 Zr (4 at 3.04 and 2 at 3.11 Å) [icosahedron]", "Ga": "6 Mn at 2.61 Å and 6 Zr at 3.07 Å [icosahedron]"}, "lowest_mixture_of_other_formulas": [{"formula": "ZrMn2", "space_group": "P6_3/mmc", "share_of_atoms": 0.5, "formation_energy_eV_per_atom": -0.171, "structure_is_from": "the Materials Project"}, {"formula": "ZrGa", "space_group": "I4_1/amd", "share_of_atoms": 0.333, "formation_energy_eV_per_atom": -0.724, "structure_is_from": "the Materials Project"}, {"formula": "Mn", "share_of_atoms": 0.167}], "energy_above_that_mixture_meV_per_atom": 23}, "notes_on_the_results": {"notes": ["Another structure of this formula, one built by analogy with a form of Zr₂Fe₃Ga, in space group P6_3/mmc, lies 18 meV per atom below the crystal. That structure has a formation energy of −0.322 eV per atom and 17.0 Å³ per atom, and is listed with 12 atoms in its primitive cell. On its own mesh of k-points, that structure's gap is zero in r²SCAN.", "A non-collinear magnetic order, of which none was calculated, is likely to be lower.", "In its magnetic order, a distortion strains the crystal by up to 1.9% and shifts atoms by up to 0.02 Å, which is averaged out in the structure that is given."]}, "run_times": {"relaxation_and_ground_state": ["The learned potential PET-OMat, first guess at the structure, which DFT may not use (6 atoms): 7 s on 4 vCPUs (Intel Xeon).", "r²SCAN single point, 2 runs (6 atoms, spin-polarised): 18 s (100 k-points) and 20 s (432 k-points, light settings) on 4 vCPUs (Intel Xeon).", "r²SCAN relaxation, 4 runs (spin-polarised): from 4 s (6 atoms, 7×7×7 k-mesh, 4 steps) to 27 s (6 atoms, 7×7×7 k-mesh, 7 steps) on 16 vCPUs, summing to 71 s.", "r²SCAN single point, 5 runs (spin-polarised): from 9 s (6 atoms, 432 k-points, light settings) to 37 s (6 atoms, 1,024 k-points) on 4 vCPUs (Intel Xeon), summing to 99 s.", "r²SCAN single point, 7 runs (12 atoms, spin-polarised): from 8 s (256 k-points, light settings) to 30 s (480 k-points) on 16 vCPUs, summing to 2.0 min.", "r²SCAN single point with band energies (12 atoms, 480 k-points, bands at 356 k-points, spin-polarised): 87 s on 16 vCPUs (Intel Xeon).", "Together these used 84 vCPU-minutes."]}}